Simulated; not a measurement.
{"formula": "Rb2CuZnF6", "space_group": "Pmmm", "property": "Bader charges", "method": {"name": "r²SCAN+U (U = 3 eV on Cu), with Bader's analysis of the density", "program": "our DFT code", "known_error": "In our tests on over 100 crystals, our DFT code's and VASP's mean charges of an element differed by 0.01 e in the median, and by about 0.3 e at most, in perchlorates, where our DFT code's match a calculation with all the electrons."}, "notes": ["A Bader charge is not an oxidation state: in a salt it's usually smaller, and in an alloy it also counts how the atoms share the space.", "Our own script averages the atoms' charges, and gives any maximum of the density on a bond between two like atoms of a non-metal or metalloid to those atoms.", "The remaining notes are on the crystal's structure and ground state.", "In our tests on five chlorides and bromides, the gap in r²SCAN with a U was up to 1.5 eV too narrow. We have tested no fluoride, whose gap may be several eV too narrow.", "r²SCAN+U can choose the wrong magnetic order, or give one to a crystal that really has none.", "With a U, an order of the d orbitals can distort a crystal far more than it really does."], "structure": {"cell": {"a": 3.977, "b": 4.139, "c": 8.364}, "sites": [["Rb", "2q", 0, 0, 0.2516], ["Cu", "1f", 0.5, 0.5, 0], ["Zn", "1h", 0.5, 0.5, 0.5], ["F", "1b", 0.5, 0, 0], ["F", "1d", 0.5, 0, 0.5], ["F", "1e", 0, 0.5, 0], ["F", "1g", 0, 0.5, 0.5], ["F", "2t", 0.5, 0.5, 0.2526]], "relaxed_in": "r²SCAN+U (U = 3 eV on Cu)", "starting_structure": "a calculated one, made by putting other elements into a structure from the Materials Project or the Crystallography Open Database and relaxing it with the learned potential PET-OMat"}, "values": {"mean_charges_e": {"Rb": 0.9, "Cu": 1.46, "Zn": 1.51, "F": -0.8}, "mean_basin_volumes_Å3": {"Rb": 21.3, "Cu": 8.9, "Zn": 8.4, "F": 13.0}}, "ground_state": {"method": "r²SCAN+U", "program": "our DFT code", "energy_above_hull_meV_per_atom": 26, "magnetic_order": "antiferromagnetic"}, "notes_on_the_results": {"notes": ["The remaining notes are on the crystal's structure and ground state.", "The crystal's relaxation began in space group P4/mmm with 10 atoms in the primitive cell, and didn't keep that symmetry."]}, "run_times": {"this_property": ["Our DFT code, r²SCAN+U single point with Bader charges (20 atoms, 147 k-points, spin-polarised): 32 s on 16 vCPUs (Intel Xeon)."]}}